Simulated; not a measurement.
{"property": "XPS core-level shifts at a defect", "host": "zinc-blende GaAs", "formula": "GaAs", "space_group": "F-43m", "defect": "Cu on a site of Ga", "symbol": "Cu_Ga(-2)", "charge": -2, "series": ["Core-level shifts of the host's atoms around a guest on a site of Ga in zinc-blende GaAs"], "method": "Every value is calculated by DFT, and not measured, in the plane-wave PAW program VASP 6.6.1. The cell has 216 sites, on a lattice from r²SCAN in our DFT code, with one mean-value k-point, a cutoff of 410 eV, a finer grid for the density than usual and the PAW files As_GW, Cu and Ga_GW. The Ga that gets a hole has Ga_d_GW instead, whose d shell is in the valence, both with the hole and without, but not in the relaxation or the table of atoms. The start is the lowest state of this charge in an earlier search of many sites, shapes and spins, in r²SCAN and HSE06. Its relaxation is in the meta-GGA r²SCAN, as a closed shell. That state's bonds, charges and core levels are used to choose at most three atoms, within 5.5 Å of the defect. On that structure, r²SCAN, the screened hybrid HSE06 and the GGA PBEsol give each one's binding energy as the difference of two total energies (ΔSCF), without and with a whole core hole. Its electron leaves the cell, the valence electrons relax, and the atoms and the other core electrons are held. The hole has no spin, and there is no spin–orbit coupling. Such an energy holds a constant of the PAW file, so only its shift is given, from a reference in the same supercell. Our own code aligns each cell with the perfect one by its far atoms' core levels, and takes out the potential of a charged defect's images, as Kumagai and Oba's point charges (Phys. Rev. B 89, 195205) in the crystal's calculated static permittivity. Bader charges are from critic2, with the smooth valence density summed in the whole density's basins, so they can differ from all-electron ones. The warm-ups start from neutral atoms' density, which in a charged cell draws a harmless warning from VASP's mixer (BRMIX).", "definitions": "A positive shift is to a higher binding energy. It's that between two peaks of one sample, with one Fermi level, in the limit of few defects. A defect that moves the Fermi level also moves all the peaks together, which isn't counted. A charged defect's own potential is counted, with no screening by free carriers or by a nearby defect of the other sign. The initial-state part is from the Kohn–Sham core level in the ground state, and the screening part is the rest, which is negative where the electrons screen the hole better than at the reference. The final state is the one that an SCF with a closed shell reached, and there are no satellites, widths or intensities. Few atoms lie beside a dilute defect, so a shift doesn't show that its peak could be seen. A small v is a vacancy.", "lab_check": "This method missed its lab check, whose mark was a mean miss of 25%. On 36 shifts of a host's atom with one or two known bonds changed, r²SCAN's mean miss was 0.63 eV, or 56% of the measured shifts' mean size (59% in HSE06 and 52% in PBEsol). Of the 34 that were measured at 0.3 eV or more, it gave 33 the right sign and 1 almost no shift, but it gave the smaller shift of Si–H in silicon the wrong sign. All are lines of O, C, Si, Ge or As, so no metal's line was checked, and none was measured at a lone defect in a bulk crystal. They are of the same bond at a surface, at an interface or in a film, where its strain, screening and charge differ. Our shift was too large in 13 of the 14 where our defect was charged (mostly O–H), and too small in 15 of the 22 where it was neutral. On 6 shifts between two forms of a guest, mostly in heavily doped or implanted samples, r²SCAN's mean miss was 2.55 eV (89%), with every sign right. Most of that miss is from two shifts in SiO₂ between forms of opposite charge, which it made about 2.5 times too large.", "known_error": "In our tests in r²SCAN, a cell about twice as large moved 35 shifts at 16 charged defects by a mean 0.02 eV (1.5% of their mean size) and at most 0.08, and 12 shifts at 6 neutral ones by a mean 0.04 eV (6%) and at most 0.15, at a deep defect in silicon. A cutoff of 600 eV with harder PAW files for the light elements moved 20 shifts by a mean 0.01 eV (0.7%). Like atoms' core levels in the perfect cells differ by up to 0.04 eV, and mostly by under 0.01, so a shift of under 0.1 eV means little. Searching 61 defects again, with three times the random moves, found a lower state at 7 of their 183 stable charges (4%).", "notes": ["Cu's own line isn't given, as this defect is the reference for Cu's other forms in this crystal.", "With one k-point, atoms that should be alike beside a deep defect in silicon can differ in their places and shifts, and the most shifted of them is the one given. This host's narrow gap probably gives it the same error.", "This PAW file for As freezes the shallow 3d shell that holds the hole, which can put its shifts off, above all beside O or F. "], "lines": [{"line": "As 3d", "atom": "As3", "which": "the As whose bonds the defect changes most, or one of several such, which is on or near a site of its own, 2.4 Å from the nearest part of the defect", "neighbours_in_r²SCAN": "1 Cu at 2.36 Å and 3 Ga at 2.42 Å", "Bader_charge_in_r²SCAN_e": -0.59, "against": "the line of As in the perfect crystal", "shift_eV": {"r²SCAN": -0.91, "HSE06": -0.95, "PBEsol": -0.83}, "agreement_between_methods": "The three methods agree on the sign. They span 0.12 eV, or 13% of their mean size.", "parts_in_r²SCAN_eV": {"initial_state": -0.92, "screening": 0.01}, "alignment_and_images_included_in_r²SCAN_eV": -0.35, "reference_sites_in_r²SCAN": [{"neighbours": "4 Ga at 2.45 Å", "Bader_charge_e": -0.67}]}, {"line": "Ga 2p", "atom": "Ga8", "which": "of the Ga at and around the defect, the one with the largest initial-state shift, which is on or near a site of its own, 4.0 Å from the nearest part of the defect", "neighbours_in_r²SCAN": "4 As at 2.42 to 2.47 Å", "Bader_charge_in_r²SCAN_e": 0.65, "against": "the line of Ga in the perfect crystal", "shift_eV": {"r²SCAN": -0.57, "HSE06": -0.58, "PBEsol": -0.54}, "agreement_between_methods": "The three methods agree on the sign. They span 0.04 eV, or 7% of their mean size.", "parts_in_r²SCAN_eV": {"initial_state": -0.56, "screening": -0.01}, "alignment_and_images_included_in_r²SCAN_eV": -0.34, "reference_sites_in_r²SCAN": [{"neighbours": "4 As at 2.45 Å", "Bader_charge_e": 0.67}]}], "structure_in_r²SCAN": {"shape": "One Cu lies on a 4-fold site of Ga, with 4 As at 2.35 to 2.36 Å.", "largest_force_eV_per_Å": 0.02, "triplet_above_the_closed_shell_at_this_structure_and_k_point_eV": 1.28, "nearest_and_most_shifted_atoms": {"columns": "atom, x, y and z (Å from the defect's middle), Bader charge (e), and initial-state shift (eV; As 3d and Ga 2p) from its own site in the perfect crystal, or for one of the defect's own atoms from its reference. The initial-state shifts of Ga are rough here, with the d shell frozen, which has moved them by up to 0.6 eV, or more than their size", "rows": ["Cu1 0.000 0.000 0.000 +0.18 –", "As2 -1.360 1.359 -1.359 -0.58 -0.90", "As3 1.358 -1.358 -1.366 -0.59 -0.92", "As4 1.357 1.367 1.358 -0.59 -0.92", "As5 -1.367 -1.357 1.358 -0.59 -0.92", "Ga6 -0.058 -2.797 2.799 +0.65 -0.56", "Ga7 2.798 0.059 2.799 +0.65 -0.56", "Ga8 2.798 -2.798 -0.057 +0.65 -0.56", "Ga9 -0.053 2.801 -2.800 +0.65 -0.56", "Ga10 -2.801 0.053 -2.800 +0.65 -0.56", "Ga11 -2.801 2.801 -0.052 +0.65 -0.56", "Ga12 0.053 -2.801 -2.803 +0.65 -0.56", "Ga13 2.801 -0.053 -2.803 +0.65 -0.56", "Ga14 2.801 2.804 0.054 +0.65 -0.56", "Ga15 -2.804 -2.801 0.054 +0.65 -0.56", "Ga16 0.053 2.804 2.802 +0.65 -0.56"]}, "primitive_cell_Å": ["2.8340 -2.8341 0.0000", "-2.8340 0.0000 -2.8340", "2.8340 2.8341 0.0000"], "supercell_matrix": [[3, 6, 3], [3, 0, 3], [3, 0, -3]], "nearest_image_Å": 17}, "run_times": ["r²SCAN relaxation in VASP, with core levels and a triplet's single point (216 atoms): 2,757 s on 16 vCPUs (AMD EPYC).", "r²SCAN relaxation of the perfect cell in VASP, with core levels (216 atoms): 655 s on 16 vCPUs (AMD EPYC).", "r²SCAN single point in VASP, and its Bader charges in critic2, 2 runs (216 atoms): 976 to 1,359 s each on 16 vCPUs (AMD EPYC).", "r²SCAN single points without a core hole and with each, in VASP, from a semilocal warm-up, 4 runs (216 atoms): 730 to 1,944 s each on 16 vCPUs (AMD EPYC, Intel Xeon).", "HSE06 single point without a core hole, in VASP, from a semilocal warm-up, 4 runs (216 atoms): 1,531 to 2,690 s each on 16 vCPUs (AMD EPYC).", "HSE06 single point with a core hole, in VASP, from a semilocal warm-up, 4 runs (216 atoms): 1,613 to 3,144 s each on 16 vCPUs (AMD EPYC, Intel Xeon).", "PBEsol single points without a core hole and with each, in VASP, from a semilocal warm-up, 4 runs (216 atoms): 564 to 1,505 s each on 16 vCPUs (AMD EPYC, Intel Xeon).", "PBEsol single point without a core hole, in VASP, from a semilocal warm-up (216 atoms): 140 s on 16 vCPUs (Intel Xeon)."]}